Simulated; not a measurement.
{"formula": "Li2CaNb2O7", "space_group": "Imm2", "property": "band gap", "method": {"name": "HSE06, without phonons or spin–orbit coupling, but for the values that name the coupling", "program": "dft", "known_error": "In our tests on 25 oxides of early transition metals to which it gave 2 to 4 eV, HSE06 missed the measured gap, mostly an edge of absorption, by 0.4 eV on average, and was usually too wide."}, "notes": ["Coordinates of k are in the reciprocal axes of the conventional cell."], "values": {"band_gap_eV": 3.77, "gap_type": "indirect", "valence_top_at": "zone-boundary point k = (0.5, 0, 0.5)", "conduction_bottom_at": "zone-boundary point k = (0, 1, 0)", "least_direct_gap_eV": 4.41, "least_direct_gap_at": "Γ", "band_gap_with_spin_orbit_eV": 3.77}, "structure": {"cell": {"a": 3.916, "b": 17.83, "c": 4.018}, "sites": [["Li", "4d", 0, 0.2533, 0], ["Ca", "2a", 0, 0, 0.415], ["Nb", "4d", 0, 0.3855, 0.4672], ["O", "2b", 0, 0.5, 0.5395], ["O", "4d", 0, 0.1021, 0.0133], ["O", "4d", 0, 0.281, 0.5058], ["O", "4d", 0, 0.3956, 0.004]], "relaxed_in": "r²SCAN", "starting_structure": "a calculated one from the Alexandria database"}, "ground_state": {"method": "r²SCAN", "program": "dft", "energy_above_hull_meV_per_atom": 39, "band_gap_eV": 2.8, "magnetic_order": "none"}, "notes_on_the_results": {"notes": ["Spin–orbit coupling doesn't change the gap in r²SCAN on this structure, and so is taken not to change HSE06's."]}, "run_times": {"this_property": ["HSE06 single point with band energies (12 atoms, 64 k-points, bands at 4 k-points): 15 s on 16 vCPUs (Intel Xeon).", "r²SCAN+SOC single point with band energies (12 atoms, 64 k-points, with a search for the band edges over many further k-points): 21 s on 16 vCPUs (Intel Xeon).", "Together these used 9.6 vCPU-minutes.", "Of these, the runs added for a study of the band edges with spin–orbit coupling (methods run: r²SCAN+SOC) used 5.6 vCPU-minutes.", "A calculation may also rest on runs that weren't added for it."]}}